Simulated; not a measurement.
{"formula": "Tl3Pu2HfSe6", "space_group": "C2/m", "property": "relaxed structure and formation energy", "method": {"name": "r²SCAN+rVV10", "program": "dft", "known_error": "On compounds of Pa to Cm in our tests, with or without rVV10, it missed over 50 measured formation enthalpies by 0.07 to 0.08 eV per atom and 147 volumes by 2.2% on average."}, "notes": ["A learned potential took the relaxation's first steps, and DFT finished it. No distortion of lower symmetry was looked for, except any that an order of spins or orbitals brings, so the crystal may be unstable against one.", "The values with spin–orbit coupling rest on a further run, with no atom moved and the spins started along c. All the others leave it out. With Pa to Cm we haven't tested the coupling's effect on the formation energy against measurement, and it can differ much between functionals and between programs.", "The hull is built from a list of measured and predicted phases of these elements, in the same method. Most of those were relaxed by a learned potential and then loosely by DFT, which in a few left the potential's cell as it was.", "In our tests the cohesive energies of 22 transition metals missed by 0.4 eV per atom on average, and a compound carries its elements' errors in proportion.", "In our tests the cohesive energies of Th to Cm missed by up to 1 eV per atom.", "Without spin–orbit coupling, which lowers free atoms of Tl, Pb, Bi and Po, the cohesive energy is too high.", "The density takes Pu's mass number as 244.", "The states at the Fermi level are averaged over about 0.1 eV.", "A label such as Tl1 counts that element's sites, in the structure's order.", "Our list of phases has no other structure of this formula, so none was compared.", "A partly filled 5f shell has several states in r²SCAN, and a calculation can end in one that is up to 0.1 eV per atom above the lowest, with another gap and another ranking of the magnetic orders. In our tests, r²SCAN's volumes for metals with moments on plutonium ran from 6% too small to 10% too large.", "The moments on plutonium are the spins alone, without the orbital moment, which opposes the spin and is usually as large or larger. The real moments on plutonium, and their order, may be quite different, and in many such metals they vanish. With five 5f electrons plutonium's real moment is about 1 μB at most, and with six it is zero, so a larger spin here doesn't mean a larger real moment.", "Plutonium has no stable isotope, so this crystal is radioactive.", "DFT can miss strong correlation in the 5f bands of plutonium, so the real states at the Fermi level may be quite different.", "r²SCAN+rVV10 can give a metal moments that are too large, or that the real one lacks, and can choose the wrong order."], "caution": "Some of these results are doubtful; see the notes after them.", "structure": {"cell": {"a": 7.168, "b": 12.445, "c": 7.993, "beta": 107.4}, "sites": [["Tl", "2a", 0, 0, 0], ["Tl", "4g", 0, 0.3263, 0], ["Pu", "4h", 0, 0.1651, 0.5], ["Hf", "2d", 0, 0.5, 0.5], ["Se", "4i", 0.263, 0, 0.7115], ["Se", "8j", 0.2214, 0.3462, 0.7024]], "relaxed_in": "r²SCAN+rVV10", "before_relaxation": {"source": "a calculated one from the Alexandria database", "space_group": "C2/m", "cell": {"a": 7.18, "b": 12.395, "c": 8.115, "beta": 107.04}, "sites": [["Tl", "2a", 0, 0, 0], ["Tl", "4g", 0, 0.3284, 0], ["Pu", "4h", 0, 0.1659, 0.5], ["Hf", "2d", 0, 0.5, 0.5], ["Se", "4i", 0.2576, 0, 0.7053], ["Se", "8j", 0.2222, 0.3443, 0.6995]]}}, "values": {"formation_energy_eV_per_atom": -1.294, "energy_above_hull_meV_per_atom": 31, "cohesive_energy_eV_per_atom": 4.41, "band_gap_eV": 0.0, "states_at_fermi_level_per_eV_per_atom": 0.59, "unenhanced_sommerfeld_coefficient_mJ_per_K2_per_mol_of_atoms": 1.38, "density_g_per_cm3": 8.56, "volume_Å3_per_atom": 28.35, "magnetic_order": "ferromagnetic", "kind_of_order_is_decided_in_this_method": false, "net_moment_μB_per_formula_unit": 11.0, "formation_energy_with_spin_orbit_eV_per_atom": -1.237, "band_gap_with_spin_orbit_eV": 0.0, "states_at_fermi_level_with_spin_orbit_per_eV_per_atom": 0.58, "dimensions_of_bonding": 3, "is_polar": false, "nearest_neighbours_Å": {"Hf–Se": 2.7, "Pu–Se": 2.92, "Tl–Se": 3.24}, "neighbours": {"Tl1": "6 Se (4 at 3.24 and 2 at 3.39 Å) [TlSe₆ octahedron, angles 73 to 107°]", "Tl2": "6 Se (2 at 3.24, 2 at 3.25 and 2 at 3.38 Å) [TlSe₆ octahedron, angles 72 to 104°]", "Pu": "6 Se (2 at 2.92 and 4 at 2.95 Å) [PuSe₆ octahedron, angles 80 to 94°]", "Hf": "6 Se (4 at 2.70 and 2 at 2.73 Å) [HfSe₆ octahedron]", "Se1": "1 Hf at 2.73 Å, 2 Pu at 2.95 Å and 3 Tl (2 at 3.25 and 1 at 3.39 Å)", "Se2": "1 Hf at 2.70 Å, 2 Pu at 2.92 and 2.95 Å and 3 Tl (2 at 3.24 and 1 at 3.38 Å)"}, "lowest_mixture_of_other_formulas": [{"formula": "Pu3Se4", "space_group": "I-43d", "share_of_atoms": 0.389, "formation_energy_eV_per_atom": -1.984, "structure_is_from": "the Materials Project"}, {"formula": "Tl2HfSe3", "space_group": "P2_1/m", "share_of_atoms": 0.333, "formation_energy_eV_per_atom": -1.028, "structure_is_from": "the Materials Project"}, {"formula": "Tl4HfSe4", "space_group": "P-1", "share_of_atoms": 0.25, "formation_energy_eV_per_atom": -0.842, "structure_is_from": "the Materials Project"}, {"formula": "Tl", "share_of_atoms": 0.028}], "energy_above_that_mixture_meV_per_atom": 31}, "notes_on_the_results": {"notes": ["Through its 6 Se, each Tl shares edges with 6 Tl, 4 Pu and 2 Hf, and corners with 4 Pu and 2 Hf. Through its 6 Se, Pu shares edges with 6 Tl, 3 Pu and 3 Hf, and corners with 6 Tl. Through its 6 Se, Hf shares edges with 6 Tl and 6 Pu, and corners with 6 Tl.", "The formation energy is relative to hcp Tl, distorted δ-Pu (not its usual form, antiferromagnetic in r²SCAN+rVV10, unlike the real metal), hcp Hf and trigonal Se.", "The magnetic order is undecided, since the lowest states are too close to rank with confidence."]}, "run_times": {"relaxation_and_ground_state": ["The learned potential PET-OMat, first guess at the structure, which DFT may not use (12 atoms): 7 s on 4 vCPUs (Intel Xeon).", "r²SCAN+rVV10 single point (12 atoms, 30 k-points, spin-polarised): 9.7 min on 4 vCPUs (Intel Xeon).", "r²SCAN+rVV10 single point, 14 runs (spin-polarised, light settings): from 40 s (12 atoms, 180 k-points) to 4.6 min (24 atoms, 80 k-points) on 16 vCPUs, summing to 32 min.", "r²SCAN+rVV10 relaxation, 3 runs (spin-polarised): from 3.4 min (24 atoms, 147 k-points, 2 steps) to 11 min (12 atoms, 108 k-points, 9 steps) on 16 vCPUs, summing to 22 min.", "r²SCAN+rVV10 single point with band energies, 3 runs (12 atoms, 294 k-points, spin-polarised): from 3.8 min (bands at 10 k-points) to 9.3 min (bands at 215 k-points) on 32 vCPUs, summing to 19 min.", "r²SCAN+rVV10 single point with density of states (12 atoms, 4×4×4 k-mesh, 8×8×8 k-mesh for the density of states, spin-polarised): 2.2 min on 16 vCPUs (Intel Xeon).", "r²SCAN+rVV10+SOC single point with density of states (12 atoms, 4×4×4 k-mesh, 8×8×8 k-mesh for the density of states): 24 min on 16 vCPUs (Intel Xeon).", "Together these used 32 vCPU-hours."]}}